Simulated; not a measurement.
{"formula": "Rb4OsO4", "space_group": "C2/m", "property": "magnetic ground state among collinear orders", "method": {"name": "r²SCAN", "program": "dft", "known_error": "On insulators without a U in our tests, it told rightly whether a magnet has a net moment or is an antiferromagnet in 124 of 135, missed measured ordered moments by 0.4 μB on average, and gave an order to 9 of 22 that really have none. Its competing phases and elements may have used any of our builds. Put on one zero, their energies agreed within 0.13 meV per atom in nine of ten, but about one magnetic run in fifty ended in another state."}, "notes": ["The moments are spins alone, and a site's is that within a sphere whose radius is about 0.4 of its atom's shortest bond. That holds only a third to three quarters of a 4d or 5d ion's spin.", "The values with spin–orbit coupling rest on a further run, with no atom moved and the spins started along c. All the others leave it out.", "The magnetic orders were compared without spin–orbit coupling, which is strong on Os, and can change which is lowest."], "caution": "Some of these results are doubtful; see the notes after them.", "values": {"magnetic_order": "antiferromagnetic", "kind_of_order_is_decided_in_this_method": true, "net_moment_μB_per_formula_unit": 0.0, "site_moments_μB": {"Os": [0.81, -0.81], "O": [0.14, -0.14]}, "with_spin_orbit": {"sizes_of_spin_moments_μB": {"Os": 0.78}}, "without_it_on_the_same_k_points": {"sizes_of_spin_moments_μB": {"Os": 0.81}}, "list_of_orders": [{"order": "the ground state's order (spins opposed in half of the Os–Os pairs at 5.86 Å and all at 6.41 Å)", "energy_meV_per_magnetic_atom": -1.2}, {"order": "spins opposed in none of the Os–Os pairs at 5.86 Å and all at 6.41 Å", "energy_meV_per_magnetic_atom": -0.8}, {"order": "spins opposed in all of the Os–Os pairs at 5.86 Å and all at 6.41 Å", "energy_meV_per_magnetic_atom": -0.6}, {"order": "spins opposed in half of the Os–Os pairs at 5.86 Å and none at 6.41 Å", "energy_meV_per_magnetic_atom": -0.4}, {"order": "parallel spins", "energy_meV_per_magnetic_atom": 0}]}, "structure": {"cell": {"a": 9.755, "b": 6.486, "c": 6.407, "beta": 107.14}, "sites": [["Rb", "4i", 0.1909, 0, 0.5871], ["Rb", "4i", 0.3778, 0, 0.1424], ["Os", "2a", 0, 0, 0], ["O", "8j", 0.1047, 0.2063, 0.1912]], "relaxed_in": "r²SCAN", "starting_structure": "a calculated one, made by putting other elements into a structure from the Materials Project or the Crystallography Open Database and relaxing it with the learned potential PET-OMat"}, "ground_state": {"method": "r²SCAN", "program": "dft", "energy_above_hull_meV_per_atom": 0}, "notes_on_the_results": {"notes": ["By their coarse meshes of k-points, the list's energies can be several meV off.", "Spins are opposed in half of the Os–Os pairs at 5.86 Å and in all at 6.41 Å. The spins form alternating (1 1 −1) layers, 4.4 Å apart.", "This is the lowest state found from seven collinear starts. The list's distances and energies, per Os, are from rougher runs with fewer k-points, on the structure relaxed from parallel spins. With the full k-points, and relaxed only where that promised a gain, this state lies 1.2 meV per Os below parallel spins. Relaxing this order promised next to no gain, so its structure is the one to which the parallel start relaxed. The list leaves out further states, from +0.2 up.", "Without a U, the gap in r²SCAN of a compound with moments on an open d shell can be several times too narrow."]}}